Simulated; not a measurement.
{"formula": "PbInO(AsO4)", "space_group": "C2/c", "property": "relaxed structure and formation energy", "method": {"name": "r²SCAN", "program": "dft", "known_error": "On oxides and halides in our tests, it missed measured formation enthalpies by 0.07 eV per atom and volumes by 1% on average. Its competing phases and elements may have used any of our builds. Put on one zero, their energies agreed within 0.13 meV per atom in nine of ten, but about one magnetic run in fifty ended in another state."}, "notes": ["A learned potential took the relaxation's first steps, and DFT finished it. No distortion of lower symmetry was looked for, except any that an order of spins or orbitals brings, so the crystal may be unstable against one.", "The values with spin–orbit coupling rest on a further run, with no atom moved. All the others leave it out. In our tests on four compounds of Pb, formation energies lay 0.12 eV per atom below measured enthalpies on average without the coupling, and 0.03 below with it.", "The hull is built from a list of measured and predicted phases of these elements, in the same method. Most of those were relaxed by a learned potential and then loosely by DFT, which in a few left the potential's cell as it was.", "Without spin–orbit coupling, which lowers free atoms of Tl, Pb, Bi and Po, the cohesive energy is too high.", "A label such as O1 counts that element's sites, in the structure's order.", "Our list of phases has no other structure of this formula, so none was compared.", "The gap in r²SCAN is typically 20 to 30% too narrow, by our tests.", "With spin–orbit coupling a gap in r²SCAN is usually too narrow, so it needn't be nearer the real one than the gap without."], "values": {"formation_energy_eV_per_atom": -1.57, "energy_above_hull_meV_per_atom": 2, "cohesive_energy_eV_per_atom": 4.36, "band_gap_eV": 3.88, "gap_is_direct": false, "least_direct_gap_eV": 3.92, "density_g_per_cm3": 6.88, "volume_Å3_per_atom": 14.38, "magnetic_order": "none", "formation_energy_with_spin_orbit_eV_per_atom": -1.527, "band_gap_with_spin_orbit_eV": 3.73, "least_direct_gap_with_spin_orbit_eV": 3.78, "dimensions_of_bonding": 3, "is_polar": false, "nearest_neighbours_Å": {"As–O": 1.69, "In–O": 2.01, "Pb–O": 2.24}, "neighbours": {"Pb": "7 O (1 at 2.24 and 6 at 2.58 to 2.92 Å) [2 more O at 3.26 Å]", "In": "6 O (2 at 2.01, 2 at 2.26 and 2 at 2.28 Å, the nearest two 180° apart)", "As": "4 O (2 at 1.69 and 2 at 1.72 Å) [AsO₄ tetrahedron, angles 106 to 112°]", "O1": "2 In at 2.01 Å (131° apart) and 1 Pb at 2.24 Å", "O2": "1 As at 1.72 Å, 1 In at 2.28 Å (As–O–In 127°) and 2 Pb at 2.58 and 2.72 Å", "O3": "1 As at 1.69 Å, 1 In at 2.26 Å (As–O–In 139°) and 1 Pb at 2.92 Å"}, "shortest_distances_of_other_pairs_Å": {"Pb–In": 3.58, "In–In": 3.67}, "lowest_mixture_of_other_formulas": [{"formula": "Pb3(AsO4)2", "space_group": "P2_1/c", "share_of_atoms": 0.542, "formation_energy_eV_per_atom": -1.453, "structure_is_from": "the Materials Project"}, {"formula": "InAsO4", "space_group": "Pbcn", "share_of_atoms": 0.25, "formation_energy_eV_per_atom": -1.599, "structure_is_from": "our own calculations"}, {"formula": "In2O3", "space_group": "Ia-3", "share_of_atoms": 0.208, "formation_energy_eV_per_atom": -1.851, "structure_is_from": "the Materials Project"}], "energy_above_that_mixture_meV_per_atom": 2}, "structure": {"cell": {"a": 7.079, "b": 9.679, "c": 7.335, "beta": 113.72}, "sites": [["Pb", "4e", 0, 0.3172, 0.25], ["In", "4a", 0, 0, 0], ["As", "4e", 0, 0.6816, 0.25], ["O", "4e", 0, 0.0855, 0.25], ["O", "8f", 0.106, 0.2159, 0.6247], ["O", "8f", 0.1781, 0.4171, 0.9243]], "relaxed_in": "r²SCAN", "before_relaxation": {"source": "a calculated one from the Alexandria database", "space_group": "C2/c", "cell": {"a": 7.2, "b": 9.791, "c": 7.428, "beta": 113.53}, "sites": [["Pb", "4e", 0, 0.3172, 0.25], ["In", "4a", 0, 0, 0], ["As", "4e", 0, 0.68, 0.25], ["O", "4e", 0, 0.0849, 0.25], ["O", "8f", 0.1066, 0.2169, 0.6232], ["O", "8f", 0.1765, 0.4204, 0.9249]]}}, "notes_on_the_results": {"notes": ["Through its 7 O, Pb shares edges with 2 Pb, 4 In and 1 As, and corners with 4 As. Through its 6 O, In shares edges with 4 Pb, and corners with 2 In (In–O–In 131°) and 4 As. Through its 4 O, As shares an edge with 1 Pb, and corners with 4 Pb and 4 In.", "The formation energy is relative to fcc Pb, tetragonal In, black As (not its usual form) and O₂ molecules.", "No moments survive from a start with parallel spins.", "The band gap is indirect, from a point near k = (0.23, 0, −0.23) to a point near k = (0.3, 0.27, −0.19). At their nearest, the two edges' k-points lie 0.20 Å⁻¹ apart. The least direct gap lies at a point near k = (0.26, 0.04, −0.18). Here k is in the reciprocal axes of the conventional cell."]}, "run_times": {"relaxation_and_ground_state": ["The learned potential PET-MAD, first guess at the structure, which DFT may not use (16 atoms): 16 s on 4 vCPUs (AMD EPYC).", "r²SCAN single point, 2 runs (16 atoms): 13 s (30 k-points) and 22 s (45 k-points, spin-polarised) on 4 vCPUs (Intel Xeon).", "r²SCAN single point (16 atoms, 180 k-points): 6 s on 16 vCPUs (AMD EPYC).", "r²SCAN relaxation (16 atoms, 45 k-points, 5 steps): 15 s on 16 vCPUs (Intel Xeon).", "r²SCAN single point with band energies (16 atoms, 45 k-points, bands at 107 k-points): 7 s on 16 vCPUs (AMD EPYC).", "r²SCAN single point with band energies, 2 runs (16 atoms, 45 k-points): 15 s (bands at 26 k-points) and 23 s (bands at 40 k-points) on 4 vCPUs (Intel Xeon).", "r²SCAN+SOC single point with band energies, 2 runs (16 atoms, 30 k-points): 13 s (bands at 14 k-points) and 25 s (with a search for the band edges over many further k-points) on 16 vCPUs (Intel Xeon).", "Together these used 24 vCPU-minutes."]}}